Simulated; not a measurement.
{"material": "Cd₀.₁₂₅Mg₀.₈₇₅Se/InAs₀.₅P₀.₂₅Sb₀.₂₅ on InAs(110)", "family": "junctions between semiconductors of different families", "design": {"substrate": "InAs", "face": "110", "first": "Cd0.125Mg0.875Se", "second": "InAs0.5P0.25Sb0.25"}, "junction": "Cd₀.₁₂₅Mg₀.₈₇₅Se/InAs₀.₅P₀.₂₅Sb₀.₂₅ on InAs(110)", "substrate": "InAs", "face": "110", "method": "VASP. Each layer is strained to the substrate's lattice and relaxed in r²SCAN+rVV10. Its band edges are HSE06's, plus the shift that spin–orbit coupling gives the valence edge in r²SCAN. A superlattice of the two, relaxed in r²SCAN, lines them up. An alloy's conduction edge is the centre of its lowest unfolded valley. Its valence edge comes from the centre of its cell's three top levels, split again by the standard three-band formula, with its parents' calculated splitting under this strain and the cell's own strength of spin–orbit coupling.", "check_against_measurements": {"summary": "Against 14 measured junctions between families, the barrier for holes missed by 0.38 eV on average and by up to 0.75. Ten have germanium or its tin alloy as one side, six of them from one laboratory, and all ten steps came out too large in size. Only two join a III–V to a II–VI, and both came out about 0.2 eV too small. The other two, with silicon and copper chloride, came out 0.6 eV too small, and silicon-rich layers were left out of these rules after that was seen. Ten were measured on (001), where the offset depends on the interface's make-up, and all were calculated on (110). Barriers for electrons missed by 0.34 on average, their changes were no better than predicting none, and the gaps weren't scored.", "properties": {"barrier for holes": {"bar": "missed, with values 0.38 eV off on average against a bar of 0.34, though its error in a change is 0.17 where predicting no change has 0.49", "least_change_taken_as_resolved": "0.65 eV"}}, "failed": {"barrier for electrons": "an error in a change of 0.34 eV, against a bar of 0.17 and 0.33 for predicting no change"}}, "limits": "The atoms are at rest and the interfaces abrupt. Each layer is taken as coherent and uniform, whether or not it could be grown so. This method's gaps are mostly too small, by up to about 0.3 eV in cubic III–V compounds, 0.5 in cubic II–VI ones and 0.9 in ZnO, so it can close a narrow gap that is really open. Real interfaces between families mix and dope each other, which is left out. Against the centre of the top levels in cells of 256 atoms, in r²SCAN without spin–orbit coupling, an alloy's valence edge was mostly within 0.04 eV, but up to 0.12 too low in alloys of very unlike anions, whose highest, partly localised level lay up to 0.18 above it. The small cell also mixes the valleys, so the conduction edge can lie 0.3 eV above the cell's lowest level, and is then uncertain by about 0.1.", "definition": "A barrier is the step in energy that a carrier meets in passing from the first layer into the second, as the mean of the superlattice's two interfaces. For electrons it is the second layer's conduction edge less the first's, and for holes the first layer's valence edge less the second's.", "barriers_eV": {"HSE06": {"electrons": -0.894, "holes": -1.719}, "HSE06 with spin–orbit coupling": {"electrons": -0.894, "holes": -1.766}}, "alignment_as_calculated": "of type I, with both carriers in the second layer", "first_layer": {"material": "Cd0.125Mg0.875Se", "cell": "one special quasirandom structure of 32 atoms", "unstrained_a_by_Vegards_law_A": 5.957, "mean_strain_in_plane_percent": 2.17, "strain_along_growth_axis_percent": -1.83, "mean_tensile_stress_in_plane_GPa": 1.8, "mean_bond_lengths_A": {"Cd–Se": 2.665, "Mg–Se": 2.593}, "band_gap_eV": {"HSE06": 2.988, "HSE06 with spin–orbit coupling": 2.921}, "HSE06_valleys_above_conduction_edge_eV": {"Γ": [0.0], "X": [1.08, 1.09, 1.08], "Δ": [1.26, 1.26, 1.24], "L": [1.59, 1.58, 1.75, 1.74]}, "splitting_of_top_two_valence_bands_from_its_parents_under_this_strain_eV": 0.171, "small_cells_own_highest_level_above_the_valence_edge_eV": 0.006, "structure_before_relaxing": {"cell_A": [[8.607, 0.0, 0.0], [0.0, 12.172, 0.0], [0.0, 0.0, 8.317]], "symbols": ["Cd", "Se", "Mg", "Se", "Mg", "Se", "Cd", "Se", "Mg", "Se", "Mg", "Se", "Mg", "Se", "Mg", "Se", "Mg", "Se", "Mg", "Se", "Mg", "Se", "Mg", "Se", "Mg", "Se", "Mg", "Se", "Mg", "Se", "Mg", "Se"], "positions_A": [[0.0, 0.0, 1.04], [0.0, 1.522, 3.119], [2.152, 3.043, 3.119], [2.152, 4.564, 1.04], [0.0, 0.0, 5.198], [0.0, 1.522, 7.277], [2.152, 3.043, 7.277], [2.152, 4.564, 5.198], [0.0, 6.086, 1.04], [0.0, 7.608, 3.119], [2.152, 9.129, 3.119], [2.152, 10.65, 1.04], [0.0, 6.086, 5.198], [0.0, 7.608, 7.277], [2.152, 9.129, 7.277], [2.152, 10.65, 5.198], [4.303, 0.0, 1.04], [4.303, 1.522, 3.119], [6.455, 3.043, 3.119], [6.455, 4.564, 1.04], [4.303, 0.0, 5.198], [4.303, 1.522, 7.277], [6.455, 3.043, 7.277], [6.455, 4.564, 5.198], [4.303, 6.086, 1.04], [4.303, 7.608, 3.119], [6.455, 9.129, 3.119], [6.455, 10.65, 1.04], [4.303, 6.086, 5.198], [4.303, 7.608, 7.277], [6.455, 9.129, 7.277], [6.455, 10.65, 5.198]]}, "structure_after_relaxing": {"cell_A": [[8.607, 0.0, 0.0], [0.0, 12.172, 0.0], [0.0, 0.0, 8.27]], "symbols": ["Cd", "Se", "Mg", "Se", "Mg", "Se", "Cd", "Se", "Mg", "Se", "Mg", "Se", "Mg", "Se", "Mg", "Se", "Mg", "Se", "Mg", "Se", "Mg", "Se", "Mg", "Se", "Mg", "Se", "Mg", "Se", "Mg", "Se", "Mg", "Se"], "positions_A": [[-0.008, -0.039, 1.053], [0.007, 1.583, 3.162], [2.178, 3.014, 3.102], [2.154, 4.622, 1.082], [0.001, -0.049, 5.166], [-0.068, 1.543, 7.189], [2.15, 3.02, 7.226], [2.155, 4.634, 5.111], [-0.002, 6.078, 1.034], [-0.022, 7.634, 3.099], [2.128, 9.095, 3.102], [2.205, 10.633, 1.034], [-0.003, 6.08, 5.168], [0.021, 7.628, 7.237], [2.178, 9.097, 7.233], [2.153, 10.658, 5.167], [4.305, -0.008, 1.036], [4.32, 1.537, 3.108], [6.456, 3.046, 3.104], [6.453, 4.6, 1.037], [4.308, -0.05, 5.163], [4.352, 1.504, 7.225], [6.43, 3.064, 7.235], [6.451, 4.608, 5.167], [4.305, 6.081, 1.033], [4.284, 7.628, 3.103], [6.428, 9.094, 3.105], [6.396, 10.621, 1.037], [4.305, 6.081, 5.168], [4.323, 7.625, 7.234], [6.479, 9.096, 7.234], [6.46, 10.651, 5.166]]}}, "second_layer": {"material": "InAs0.5P0.25Sb0.25", "cell": "one special quasirandom structure of 32 atoms", "unstrained_a_by_Vegards_law_A": 6.146, "mean_strain_in_plane_percent": -0.98, "strain_along_growth_axis_percent": 0.7, "mean_tensile_stress_in_plane_GPa": -1.1, "mean_bond_lengths_A": {"In–As": 2.634, "In–P": 2.576, "In–Sb": 2.767}, "band_gap_eV": {"HSE06": 0.375, "HSE06 with spin–orbit coupling": 0.261}, "HSE06_valleys_above_conduction_edge_eV": {"Γ": [0.0], "L": [1.11, 1.12, 0.95, 0.95], "X": [1.54, 1.54, 1.4], "Δ": [1.59, 1.58, 1.46]}, "splitting_of_top_two_valence_bands_from_its_parents_under_this_strain_eV": 0.068, "small_cells_own_highest_level_above_the_valence_edge_eV": -0.005, "structure_before_relaxing": {"cell_A": [[8.607, 0.0, 0.0], [0.0, 12.172, 0.0], [0.0, 0.0, 8.743]], "symbols": ["In", "As", "In", "As", "In", "P", "In", "As", "In", "As", "In", "As", "In", "As", "In", "P", "In", "Sb", "In", "As", "In", "P", "In", "Sb", "In", "As", "In", "Sb", "In", "P", "In", "Sb"], "positions_A": [[0.0, 0.0, 1.093], [0.0, 1.522, 3.279], [2.152, 3.043, 3.279], [2.152, 4.564, 1.093], [0.0, 0.0, 5.464], [0.0, 1.522, 7.65], [2.152, 3.043, 7.65], [2.152, 4.564, 5.464], [0.0, 6.086, 1.093], [0.0, 7.608, 3.279], [2.152, 9.129, 3.279], [2.152, 10.65, 1.093], [0.0, 6.086, 5.464], [0.0, 7.608, 7.65], [2.152, 9.129, 7.65], [2.152, 10.65, 5.464], [4.303, 0.0, 1.093], [4.303, 1.522, 3.279], [6.455, 3.043, 3.279], [6.455, 4.564, 1.093], [4.303, 0.0, 5.464], [4.303, 1.522, 7.65], [6.455, 3.043, 7.65], [6.455, 4.564, 5.464], [4.303, 6.086, 1.093], [4.303, 7.608, 3.279], [6.455, 9.129, 3.279], [6.455, 10.65, 1.093], [4.303, 6.086, 5.464], [4.303, 7.608, 7.65], [6.455, 9.129, 7.65], [6.455, 10.65, 5.464]]}, "structure_after_relaxing": {"cell_A": [[8.607, 0.0, 0.0], [0.0, 12.172, 0.0], [0.0, 0.0, 8.753]], "symbols": ["In", "As", "In", "As", "In", "P", "In", "As", "In", "As", "In", "As", "In", "As", "In", "P", "In", "Sb", "In", "As", "In", "P", "In", "Sb", "In", "As", "In", "Sb", "In", "P", "In", "Sb"], "positions_A": [[0.111, 0.091, 1.041], [0.073, 1.519, 3.279], [2.085, 3.194, 3.285], [2.145, 4.567, 1.055], [0.131, 0.071, 5.532], [0.053, 1.532, 7.667], [2.145, 3.026, 7.666], [2.144, 4.566, 5.517], [0.023, 6.091, 1.071], [0.065, 7.592, 3.268], [2.157, 9.226, 3.322], [2.137, 10.616, 1.063], [0.098, 6.165, 5.487], [0.057, 7.592, 7.671], [2.176, 9.145, 7.63], [2.139, 10.635, 5.514], [4.194, 0.022, 0.953], [4.263, 1.516, 3.279], [6.554, 3.053, 3.182], [6.46, 4.574, 1.038], [4.171, 0.006, 5.614], [4.249, 1.54, 7.665], [6.46, 2.897, 7.728], [6.459, 4.566, 5.499], [4.274, 6.103, 1.045], [4.235, 7.58, 3.272], [6.448, 8.995, 3.286], [6.468, 10.631, 1.058], [4.201, 6.172, 5.52], [4.231, 7.58, 7.67], [6.41, 8.911, 7.658], [6.466, 10.633, 5.51]]}}, "superlattice_before_relaxing": {"cell_A": [[8.607, 0.0, 0.0], [0.0, 12.172, 0.0], [0.0, 0.0, 34.046]], "symbols": ["Cd", "Se", "Mg", "Se", "Mg", "Se", "Cd", "Se", "Mg", "Se", "Mg", "Se", "Mg", "Se", "Mg", "Se", "Mg", "Se", "Mg", "Se", "Mg", "Se", "Mg", "Se", "Mg", "Se", "Mg", "Se", "Mg", "Se", "Mg", "Se", "Cd", "Se", "Mg", "Se", "Mg", "Se", "Cd", "Se", "Mg", "Se", "Mg", "Se", "Mg", "Se", "Mg", "Se", "Mg", "Se", "Mg", "Se", "Mg", "Se", "Mg", "Se", "Mg", "Se", "Mg", "Se", "Mg", "Se", "Mg", "Se", "In", "As", "In", "As", "In", "P", "In", "As", "In", "As", "In", "As", "In", "As", "In", "P", "In", "Sb", "In", "As", "In", "P", "In", "Sb", "In", "As", "In", "Sb", "In", "P", "In", "Sb", "In", "As", "In", "As", "In", "P", "In", "As", "In", "As", "In", "As", "In", "As", "In", "P", "In", "Sb", "In", "As", "In", "P", "In", "Sb", "In", "As", "In", "Sb", "In", "P", "In", "Sb"], "positions_A": [[8.599, 12.133, 1.053], [0.007, 1.583, 3.162], [2.178, 3.014, 3.102], [2.154, 4.622, 1.082], [0.001, 12.123, 5.166], [8.538, 1.543, 7.189], [2.15, 3.02, 7.226], [2.155, 4.634, 5.111], [8.605, 6.078, 1.034], [8.585, 7.634, 3.099], [2.128, 9.095, 3.102], [2.205, 10.633, 1.034], [8.604, 6.08, 5.168], [0.021, 7.628, 7.237], [2.178, 9.097, 7.233], [2.153, 10.658, 5.167], [4.305, 12.164, 1.036], [4.32, 1.537, 3.108], [6.456, 3.046, 3.104], [6.453, 4.6, 1.037], [4.308, 12.122, 5.163], [4.352, 1.504, 7.225], [6.43, 3.064, 7.235], [6.451, 4.608, 5.167], [4.305, 6.081, 1.033], [4.284, 7.628, 3.103], [6.428, 9.094, 3.105], [6.396, 10.621, 1.037], [4.305, 6.081, 5.168], [4.323, 7.625, 7.234], [6.479, 9.096, 7.234], [6.46, 10.651, 5.166], [8.599, 12.133, 9.323], [0.007, 1.583, 11.432], [2.178, 3.014, 11.372], [2.154, 4.622, 9.352], [0.001, 12.123, 13.436], [8.538, 1.543, 15.459], [2.15, 3.02, 15.496], [2.155, 4.634, 13.381], [8.605, 6.078, 9.305], [8.585, 7.634, 11.369], [2.128, 9.095, 11.372], [2.205, 10.633, 9.304], [8.604, 6.08, 13.438], [0.021, 7.628, 15.508], [2.178, 9.097, 15.503], [2.153, 10.658, 13.438], [4.305, 12.164, 9.306], [4.32, 1.537, 11.378], [6.456, 3.046, 11.374], [6.453, 4.6, 9.308], [4.308, 12.122, 13.434], [4.352, 1.504, 15.495], [6.43, 3.064, 15.506], [6.451, 4.608, 13.437], [4.305, 6.081, 9.304], [4.284, 7.628, 11.373], [6.428, 9.094, 11.375], [6.396, 10.621, 9.307], [4.305, 6.081, 13.438], [4.323, 7.625, 15.504], [6.479, 9.096, 15.504], [6.46, 10.651, 13.437], [0.111, 0.091, 17.581], [0.073, 1.519, 19.819], [2.085, 3.194, 19.825], [2.145, 4.567, 17.595], [0.131, 0.071, 22.072], [0.053, 1.532, 24.207], [2.145, 3.026, 24.206], [2.144, 4.566, 22.058], [0.023, 6.091, 17.611], [0.065, 7.592, 19.808], [2.157, 9.226, 19.863], [2.137, 10.616, 17.603], [0.098, 6.165, 22.027], [0.057, 7.592, 24.211], [2.176, 9.145, 24.17], [2.139, 10.635, 22.054], [4.194, 0.022, 17.494], [4.263, 1.516, 19.82], [6.554, 3.053, 19.722], [6.46, 4.574, 17.578], [4.171, 0.006, 22.154], [4.249, 1.54, 24.205], [6.46, 2.897, 24.268], [6.459, 4.566, 22.039], [4.274, 6.103, 17.585], [4.235, 7.58, 19.813], [6.448, 8.995, 19.826], [6.468, 10.631, 17.599], [4.201, 6.172, 22.06], [4.231, 7.58, 24.21], [6.41, 8.911, 24.198], [6.466, 10.633, 22.05], [0.111, 0.091, 26.334], [0.073, 1.519, 28.572], [2.085, 3.194, 28.578], [2.145, 4.567, 26.348], [0.131, 0.071, 30.825], [0.053, 1.532, 32.96], [2.145, 3.026, 32.959], [2.144, 4.566, 30.81], [0.023, 6.091, 26.364], [0.065, 7.592, 28.561], [2.157, 9.226, 28.615], [2.137, 10.616, 26.356], [0.098, 6.165, 30.78], [0.057, 7.592, 32.964], [2.176, 9.145, 32.923], [2.139, 10.635, 30.807], [4.194, 0.022, 26.246], [4.263, 1.516, 28.572], [6.554, 3.053, 28.475], [6.46, 4.574, 26.331], [4.171, 0.006, 30.907], [4.249, 1.54, 32.958], [6.46, 2.897, 33.021], [6.459, 4.566, 30.792], [4.274, 6.103, 26.338], [4.235, 7.58, 28.565], [6.448, 8.995, 28.579], [6.468, 10.631, 26.351], [4.201, 6.172, 30.813], [4.231, 7.58, 32.963], [6.41, 8.911, 32.951], [6.466, 10.633, 30.803]]}, "superlattice_after_relaxing": {"cell_A": [[8.607, 0.0, 0.0], [0.0, 12.172, 0.0], [0.0, 0.0, 34.046]], "symbols": ["Cd", "Se", "Mg", "Se", "Mg", "Se", "Cd", "Se", "Mg", "Se", "Mg", "Se", "Mg", "Se", "Mg", "Se", "Mg", "Se", "Mg", "Se", "Mg", "Se", "Mg", "Se", "Mg", "Se", "Mg", "Se", "Mg", "Se", "Mg", "Se", "Cd", "Se", "Mg", "Se", "Mg", "Se", "Cd", "Se", "Mg", "Se", "Mg", "Se", "Mg", "Se", "Mg", "Se", "Mg", "Se", "Mg", "Se", "Mg", "Se", "Mg", "Se", "Mg", "Se", "Mg", "Se", "Mg", "Se", "Mg", "Se", "In", "As", "In", "As", "In", "P", "In", "As", "In", "As", "In", "As", "In", "As", "In", "P", "In", "Sb", "In", "As", "In", "P", "In", "Sb", "In", "As", "In", "Sb", "In", "P", "In", "Sb", "In", "As", "In", "As", "In", "P", "In", "As", "In", "As", "In", "As", "In", "As", "In", "P", "In", "Sb", "In", "As", "In", "P", "In", "Sb", "In", "As", "In", "Sb", "In", "P", "In", "Sb"], "positions_A": [[8.61, 12.178, 0.899], [-0.005, 1.515, 3.132], [2.161, 2.93, 3.103], [2.167, 4.518, 1.06], [-0.003, 12.058, 5.126], [8.551, 1.47, 7.16], [2.159, 2.961, 7.193], [2.154, 4.582, 5.077], [8.614, 5.964, 1.064], [8.599, 7.557, 3.104], [2.151, 9.011, 3.082], [2.203, 10.623, 1.053], [8.598, 6.011, 5.163], [0.002, 7.563, 7.221], [2.156, 9.028, 7.197], [2.151, 10.591, 5.134], [4.297, 12.15, 1.032], [4.309, 1.482, 3.129], [6.446, 2.956, 3.122], [6.433, 4.51, 1.046], [4.308, 12.056, 5.15], [4.357, 1.434, 7.21], [6.443, 2.979, 7.21], [6.451, 4.541, 5.157], [4.287, 6.043, 0.959], [4.307, 7.554, 3.067], [6.451, 9.019, 3.116], [6.405, 10.621, 1.105], [4.312, 6.014, 5.134], [4.302, 7.55, 7.206], [6.452, 9.018, 7.189], [6.457, 10.59, 5.15], [8.6, 12.061, 9.302], [-0.002, 1.511, 11.423], [2.162, 2.941, 11.325], [2.152, 4.563, 9.321], [0.003, 12.066, 13.44], [8.577, 1.496, 15.491], [2.15, 3.068, 15.548], [2.158, 4.548, 13.321], [8.599, 6.007, 9.281], [8.601, 7.566, 11.341], [2.153, 9.024, 11.355], [2.205, 10.551, 9.278], [8.61, 5.955, 13.362], [0.03, 7.537, 15.401], [2.146, 9.046, 15.472], [2.153, 10.603, 13.407], [4.302, 12.079, 9.278], [4.304, 1.472, 11.326], [6.444, 2.956, 11.33], [6.454, 4.525, 9.276], [4.301, 12.068, 13.374], [4.332, 1.496, 15.408], [6.457, 3.012, 15.478], [6.449, 4.518, 13.381], [4.309, 6.01, 9.283], [4.305, 7.555, 11.36], [6.449, 9.019, 11.293], [6.393, 10.551, 9.246], [4.3, 5.972, 13.401], [4.282, 7.541, 15.466], [6.467, 8.934, 15.252], [6.455, 10.611, 13.306], [0.083, 0.043, 17.765], [0.073, 1.616, 19.873], [2.09, 3.291, 19.836], [2.135, 4.667, 17.614], [0.126, 0.155, 22.114], [0.052, 1.617, 24.24], [2.147, 3.106, 24.243], [2.149, 4.64, 22.089], [-0.006, 6.154, 17.732], [0.066, 7.711, 19.863], [2.159, 9.349, 19.882], [2.111, 10.593, 17.562], [0.093, 6.233, 22.054], [0.054, 7.67, 24.238], [2.176, 9.225, 24.193], [2.144, 10.732, 22.087], [4.217, -0.069, 17.598], [4.266, 1.596, 19.807], [6.556, 3.146, 19.693], [6.479, 4.628, 17.528], [4.175, 0.107, 22.169], [4.253, 1.622, 24.237], [6.461, 2.984, 24.289], [6.454, 4.629, 22.04], [4.316, 6.102, 17.784], [4.238, 7.698, 19.891], [6.449, 9.113, 19.797], [6.494, 10.568, 17.448], [4.206, 6.251, 22.108], [4.237, 7.668, 24.245], [6.413, 9.007, 24.224], [6.462, 10.719, 22.056], [0.109, 0.168, 26.353], [0.076, 1.61, 28.575], [2.092, 3.285, 28.625], [2.147, 4.649, 26.386], [0.127, 0.147, 30.804], [0.04, 1.56, 32.939], [2.166, 2.996, 32.894], [2.14, 4.674, 30.857], [0.023, 6.173, 26.4], [0.065, 7.664, 28.608], [2.158, 9.298, 28.634], [2.138, 10.696, 26.38], [0.088, 6.295, 30.871], [0.056, 7.618, 33.12], [2.178, 9.141, 32.864], [2.136, 10.711, 30.818], [4.196, 0.103, 26.282], [4.263, 1.589, 28.622], [6.552, 3.135, 28.502], [6.46, 4.655, 26.357], [4.171, 0.081, 30.966], [4.25, 1.515, 33.076], [6.43, 2.864, 32.927], [6.461, 4.666, 30.814], [4.276, 6.185, 26.364], [4.236, 7.657, 28.588], [6.449, 9.069, 28.647], [6.468, 10.704, 26.405], [4.21, 6.284, 30.852], [4.241, 7.629, 33.021], [6.418, 8.967, 33.03], [6.468, 10.705, 30.887]]}, "run_times": ["r²SCAN+rVV10 relaxation of a strained layer in VASP, 2 runs (32 atoms): 2,635 to 3,472 s each on 16 vCPUs (AMD EPYC, Intel Xeon).", "r²SCAN and HSE06 levels of a strained layer in VASP, 2 runs (32 atoms): 981 to 3,050 s each on 16 vCPUs (AMD EPYC).", "r²SCAN levels of a strained layer, without and with spin–orbit coupling, in VASP, 2 runs (32 atoms): 760 to 765 s each on 16 vCPUs (AMD EPYC).", "r²SCAN relaxation of the superlattice in VASP, 2 runs (128 atoms): 3,350 to 4,554 s each on 60 vCPUs (AMD EPYC)."]}